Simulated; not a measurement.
{"formula": "Ba2Au3InSb4", "space_group": "P-4m2", "property": "orbital make-up of the electronic states", "method": {"name": "r²SCAN+rVV10, with Löwdin's projections of the states", "program": "our DFT code", "known_error": "In our tests on 61 crystals, our DFT code and VASP agreed within 0.05 eV on a centre and 1 point on a share nine times in ten, but another choice of orbitals often changes a share by 10 to 60% of itself, and typically moves a centre by 0.1 eV, or by 0.3 for an early metal's d and 0.7 for a metal's p."}, "notes": ["Our DFT code projects the states on free atoms' orbitals, made orthogonal by Löwdin's method, and our own script averages over energy, so counts and shares are approximate.", "A shell's centre is the mean energy of the middle 80% of its filled states, over all its element's atoms, and its marks are the means around their 10% and 90% points. Its count includes its share of the bonds, so a formally empty shell has one too.", "Energies are from the Fermi level, and states are counted down to −12 eV, or −17 for Ba 5p, In 5s, In 5p, Sb 5s and Sb 5p. A shell may have gaps between its marks, so its centre is a mean and needn't be a level. Weight in a distant band can pull a mark far out, and the centre too.", "Densities of states are of both spins, and are converged to about 5%, except beside narrow peaks and in dips. Those at the Fermi level are averaged over about 0.1 eV, so beside a steep edge they take in its tail.", "The rest of the states lies in shells that aren't named, such as most elements' outer s, or in no orbital, as between the atoms. Most metals' empty p shells aren't projected on, so their neighbours' counts and shares take in part of that weight.", "The empty d shell of Ba is projected on for the shares, and not for the counts.", "The d shell of Ba is wide enough to take in part of the neighbours' states, so its weight at the Fermi level can be too high.", "These states are calculated without spin–orbit coupling, which would split Au 5d, Ba 5p, In 5p and Sb 5p."], "structure": {"cell": {"a": 5.021, "c": 10.934}, "sites": [["Ba", "2g", 0, 0.5, 0.2529], ["Au", "1a", 0, 0, 0], ["Au", "2g", 0, 0.5, 0.6174], ["In", "1b", 0.5, 0.5, 0], ["Sb", "1c", 0.5, 0.5, 0.5], ["Sb", "1d", 0, 0, 0.5], ["Sb", "2g", 0, 0.5, 0.8663]], "relaxed_in": "r²SCAN+rVV10", "starting_structure": "a calculated one from the Alexandria database"}, "values": {"filled_shells": {"Ba 5p": {"electrons_per_atom": 6.0, "centre_eV": -14.27, "lower_mark_eV": -14.4, "upper_mark_eV": -13.9}, "Au 5d": {"electrons_per_atom": 9.7, "centre_eV": -4.93, "lower_mark_eV": -6.0, "upper_mark_eV": -3.3}, "In 5s": {"electrons_per_atom": 1.4, "centre_eV": -5.7, "lower_mark_eV": -10.5, "upper_mark_eV": -1.0}, "In 5p": {"electrons_per_atom": 2.1, "centre_eV": null, "lower_mark_eV": null, "upper_mark_eV": -1.0}, "Sb 5s": {"electrons_per_atom": 1.7, "centre_eV": -9.61, "lower_mark_eV": -11.2, "upper_mark_eV": -3.4}, "Sb 5p": {"electrons_per_atom": 3.9, "centre_eV": -3.32, "lower_mark_eV": -6.5, "upper_mark_eV": -0.8}}, "states_at_the_fermi_level_per_eV_per_atom": 0.28, "mean_states_per_eV_per_atom_in_ranges_from_the_fermi_level": {"−1.5 to 0 eV": 0.39, "−0.3 to 0 eV": 0.35, "0 to 0.3 eV": 0.23, "0 to 1.5 eV": 0.38}, "shares_at_the_fermi_level_percent": {"Sb 5p": 50, "Ba 5d": 12, "Au 5d": 11, "In 5p": 6, "Sb 5s": 6, "In 5s": 5, "the rest": 10}, "states_at_the_fermi_level_per_eV_per_atom_of_its_element": {"Ba 5d": 0.16, "Au 5d": 0.098, "In 5s": 0.15, "In 5p": 0.17, "Sb 5s": 0.039, "Sb 5p": 0.35}}, "ground_state": {"method": "r²SCAN+rVV10", "program": "our DFT code", "energy_above_hull_meV_per_atom": 64, "magnetic_order": "none"}, "notes_on_the_results": {"notes": ["Part of In 5p lies far down, among the s bands, which pull its lower mark down to −10.8 eV, and can pull its centre too, which comes out at −4.68 eV, so neither is given as a value.", "Within 1.5 eV of the Fermi level the density of states, per eV and atom and averaged over about 0.1 eV, is highest (0.70) at +1.40 eV. Within 1.5 eV of the Fermi level it is lowest (0.20) at +0.45 eV."]}, "run_times": {"this_property": ["Our DFT code, r²SCAN+rVV10 single point with density of states, 2 runs (10 atoms, 196 k-points, 1,014-point k-mesh for the density of states): 39 to 48 s each on 16 vCPUs.", "Of these, the runs added for the analysis of the shells (methods run: r²SCAN+rVV10) used 13 vCPU-minutes.", "Of these, the runs added for the analysis of the Fermi level (methods run: r²SCAN+rVV10) used 10 vCPU-minutes.", "A calculation may also rest on runs that weren't added for it."]}}